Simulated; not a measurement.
{"formula": "AlTe", "space_group": "P-3m1", "property": "electric field gradients and quadrupole couplings", "method": {"name": "r²SCAN+rVV10", "program": "dft", "known_error": "In our tests on 74 crystals, 83 quadrupole couplings of various elements lay typically 10% from the measured ones, and within 25% four times in five, though small ones can be far off."}, "notes": ["The gradients are for atoms at rest. Vzz is the tensor's principal value of largest size. A coupling is the size of eQVzz/h, for the isotope's tabulated quadrupole moment Q (Stone, IAEA, INDC(NDS)-0833, 2021).", "Spin–orbit coupling is left out, which can move the gradients at and beside Te. In our tests it moved some heavy elements' by next to nothing, and Bi's in Bi₂Se₃ by over half.", "The remaining notes are on the crystal's structure and ground state.", "Without spin–orbit coupling, a narrow gap in r²SCAN+rVV10 of a compound of Sb, Te, Hg or Tl can be too wide as well as too narrow."], "values": {"sites": {"Al": {"Vzz_1e21_V_per_m2": -3.48, "asymmetry": 0.0, "Vzz_axis": "along c (towards a neighbouring Al)", "isotope": "27Al", "quadrupole_coupling_size_MHz": 12.3, "highest_NQR_line_MHz": 3.7}, "Te": {"Vzz_1e21_V_per_m2": -14.9, "asymmetry": 0.0}}}, "structure": {"cell": {"a": 4.101, "c": 8.633}, "sites": [["Al", "2c", 0, 0, 0.1476], ["Te", "2d", "1/3", "2/3", 0.2928]], "relaxed_in": "r²SCAN+rVV10", "starting_structure": "a calculated one from the Alexandria database"}, "ground_state": {"method": "r²SCAN+rVV10", "program": "dft", "energy_above_hull_meV_per_atom": 6, "magnetic_order": "none"}, "notes_on_the_results": {"notes": ["By Löwdin's projections, Al's p orbital along the axis of Vzz holds 0.79 electrons, and the two across it 0.55 each on average. These counts move charge from anions to cations, so they compare only between sites with like neighbours, and to about 0.03 electron. In our tests such counts followed large changes of a gradient, but not always those of about 10%.", "The remaining notes are on the crystal's structure and ground state.", "The crystal's relaxation began in space group C2/m with 4 atoms in the primitive cell, and ended within 0.03 Å of the higher symmetry of space group P-3m1."]}, "run_times": {"this_property": ["r²SCAN+rVV10 single point with electric field gradients (4 atoms, 324 k-points): 11 s on 4 vCPUs (Intel Xeon).", "r²SCAN+rVV10 single point (4 atoms, 324 k-points): 12 s on 4 vCPUs (AMD EPYC).", "Together these used 92 vCPU-seconds."]}}